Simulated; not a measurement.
{"series": "β-Hydride elimination from iPr in Zn(iPr)Z, in the gas", "what_changes": "the ligand Z, which stays", "about": "These values are gathered from the members' own records, and the series may have further members that aren't given here. A pair of members is compared in the methods that have both. The methods disagree on it if two put it in opposite orders, each by more than any stated margin, and it's otherwise too close to tell if one is within that margin. Signs are counted likewise. A percentage is null where the mean size is within the margin. Agreement between methods doesn't show that they're right.", "quantities": [{"quantity": "the reaction's enthalpy at 298 K, in kJ/mol", "methods_and_checks": ["Single points, in Gaussian bases, on PBE0-D3(BJ) structures, with shared vibrational and spin–orbit terms. CCSD(T) is in a triple-zeta basis, with MP2's correction to quadruple zeta. A member may never have been made. The check that follows covers only the members that are marked as within it. On 16 measured enthalpies of reductive elimination (of H2, CH4, SiH4 or a halogen, mostly from groups 13 and 14), ωB97M-V is off by a mean of 11 kJ/mol (3.7%), and passes the marks that were set beforehand."], "members": [{"member": "ZnH(iPr) (Z = H)", "ωB97M-V": 80.0, "PBE0-D3(BJ)": 93.9, "r²SCAN-D4": 86.9, "ωB97M(2)": 86.3, "CCSD(T)": 91.1}, {"member": "ZnMe(iPr) (Z = Me)", "ωB97M-V": 78.1, "PBE0-D3(BJ)": 91.7, "r²SCAN-D4": 84.6, "ωB97M(2)": 84.6, "CCSD(T)": 88.5}, {"member": "Zn(iPr)2 (Z = iPr, isopropyl)", "ωB97M-V": 79.0, "PBE0-D3(BJ)": 92.6, "r²SCAN-D4": 85.7, "ωB97M(2)": 85.4, "CCSD(T)": 89.6}, {"member": "Zn(iPr)Cl (Z = Cl)", "ωB97M-V": 83.9, "PBE0-D3(BJ)": 98.6, "r²SCAN-D4": 91.0, "ωB97M(2)": 90.8, "CCSD(T)": 96.7}], "agreement": {"margin": 4.0, "all methods": {"on_each_member's_sign": {"agree": 4, "disagree": 0}, "on_each_pair's_order": {"agree": 2, "disagree": 0, "too_close_to_tell": 4}}, "PBE0-D3(BJ) against ωB97M-V": {"on_each_member's_sign": {"agree": 4, "disagree": 0}, "on_each_pair's_order": {"agree": 2, "disagree": 0, "too_close_to_tell": 4}, "mean_difference": 13.9, "mean_absolute_difference_as_percent_of_the_mean_size": 17.4, "mean_absolute_difference_in_changes_between_members_as_percent_of_their_mean_size": null}, "r²SCAN-D4 against ωB97M-V": {"on_each_member's_sign": {"agree": 4, "disagree": 0}, "on_each_pair's_order": {"agree": 2, "disagree": 0, "too_close_to_tell": 4}, "mean_difference": 6.8, "mean_absolute_difference_as_percent_of_the_mean_size": 8.5, "mean_absolute_difference_in_changes_between_members_as_percent_of_their_mean_size": null}, "ωB97M(2) against ωB97M-V": {"on_each_member's_sign": {"agree": 4, "disagree": 0}, "on_each_pair's_order": {"agree": 2, "disagree": 0, "too_close_to_tell": 4}, "mean_difference": 6.52, "mean_absolute_difference_as_percent_of_the_mean_size": 8.1, "mean_absolute_difference_in_changes_between_members_as_percent_of_their_mean_size": null}, "CCSD(T) against ωB97M-V": {"on_each_member's_sign": {"agree": 4, "disagree": 0}, "on_each_pair's_order": {"agree": 2, "disagree": 0, "too_close_to_tell": 4}, "mean_difference": 11.2, "mean_absolute_difference_as_percent_of_the_mean_size": 14.0, "mean_absolute_difference_in_changes_between_members_as_percent_of_their_mean_size": null}}}, {"quantity": "the saddle point's enthalpy over the separate reactants at 298 K, in kJ/mol", "methods_and_checks": ["Single points, in Gaussian bases, on PBE0-D3(BJ) structures, with shared vibrational and spin–orbit terms. CCSD(T) is in a triple-zeta basis, with MP2's correction to quadruple zeta. A member may never have been made. The check that follows covers only the members that are marked as within it. A check on 9 measured activation energies (of β-hydride elimination from alkyls of B, Al and Ga, and of the decay of SiH4, Si2H6 and GeH4) missed its marks, as only 5 gave a saddle in PBE0. With ωB97M-V added for such saddles, 9 of the same cases give one, and ωB97M-V is off by a mean of 10 kJ/mol (6.3%), and most on Si2H6, whose saddle lies under its products. Its changes between like molecules are 83% off, and too few are clear for a verdict."], "members": [{"member": "ZnH(iPr) (Z = H)", "ωB97M-V": 183.9, "PBE0-D3(BJ)": 179.1, "r²SCAN-D4": 165.0, "ωB97M(2)": 185.8, "CCSD(T)": 181.8}, {"member": "ZnMe(iPr) (Z = Me)", "ωB97M-V": 192.1, "PBE0-D3(BJ)": 187.0, "r²SCAN-D4": 174.4, "ωB97M(2)": 194.3, "CCSD(T)": 191.8}, {"member": "Zn(iPr)2 (Z = iPr, isopropyl)", "ωB97M-V": 185.7, "PBE0-D3(BJ)": 180.5, "r²SCAN-D4": 167.1, "ωB97M(2)": 187.8, "CCSD(T)": 185.3}, {"member": "Zn(iPr)Cl (Z = Cl)", "ωB97M-V": 216.7, "PBE0-D3(BJ)": 213.3, "r²SCAN-D4": 203.8, "ωB97M(2)": 219.6, "CCSD(T)": 215.6}], "agreement": {"margin": 4.0, "all methods": {"on_each_member's_sign": {"agree": 4, "disagree": 0}, "on_each_pair's_order": {"agree": 5, "disagree": 0, "too_close_to_tell": 1}}, "PBE0-D3(BJ) against ωB97M-V": {"on_each_member's_sign": {"agree": 4, "disagree": 0}, "on_each_pair's_order": {"agree": 5, "disagree": 0, "too_close_to_tell": 1}, "mean_difference": -4.62, "mean_absolute_difference_as_percent_of_the_mean_size": 2.4, "mean_absolute_difference_in_changes_between_members_as_percent_of_their_mean_size": 5.4}, "r²SCAN-D4 against ωB97M-V": {"on_each_member's_sign": {"agree": 4, "disagree": 0}, "on_each_pair's_order": {"agree": 5, "disagree": 0, "too_close_to_tell": 1}, "mean_difference": -17.0, "mean_absolute_difference_as_percent_of_the_mean_size": 8.7, "mean_absolute_difference_in_changes_between_members_as_percent_of_their_mean_size": 18.0}, "ωB97M(2) against ωB97M-V": {"on_each_member's_sign": {"agree": 4, "disagree": 0}, "on_each_pair's_order": {"agree": 5, "disagree": 0, "too_close_to_tell": 1}, "mean_difference": 2.28, "mean_absolute_difference_as_percent_of_the_mean_size": 1.2, "mean_absolute_difference_in_changes_between_members_as_percent_of_their_mean_size": 3.0}, "CCSD(T) against ωB97M-V": {"on_each_member's_sign": {"agree": 4, "disagree": 0}, "on_each_pair's_order": {"agree": 5, "disagree": 0, "too_close_to_tell": 1}, "mean_difference": -0.975, "mean_absolute_difference_as_percent_of_the_mean_size": 0.5, "mean_absolute_difference_in_changes_between_members_as_percent_of_their_mean_size": 5.8}}}]}